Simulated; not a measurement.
{"formula": "Am3CmZr4O14", "space_group": "R-3m", "property": "relaxed structure and formation energy", "method": {"name": "r²SCAN", "program": "dft", "known_error": "On compounds of Pa to Cm in our tests, with or without rVV10, it missed over 50 measured formation enthalpies by 0.07 to 0.08 eV per atom and 147 volumes by 2.2% on average."}, "notes": ["DFT took every step of the relaxation. No distortion of lower symmetry was looked for, except any that an order of spins or orbitals brings, so the crystal may be unstable against one.", "The values with spin–orbit coupling rest on a further run, with no atom moved and the spins started along c. All the others leave it out. With Pa to Cm we haven't tested the coupling's effect on the formation energy against measurement, and it can differ much between functionals and between programs.", "The hull is built from a list of measured and predicted phases of these elements, in the same method. Most of those were relaxed by a learned potential and then loosely by DFT, which in a few left the potential's cell as it was.", "In our tests the cohesive energies of 22 transition metals missed by 0.4 eV per atom on average, and a compound carries its elements' errors in proportion.", "In our tests the cohesive energies of Th to Cm missed by up to 1 eV per atom.", "The density takes Am's mass number as 243.", "The density takes Cm's mass number as 247.", "A label such as Zr1 counts that element's sites, in the structure's order.", "Our list of phases has no other structure of this formula, so none was compared.", "Nearly all the compounds of Am and Cm from which the hull is built are copies of like elements' compounds, so a missing competing phase is likelier than usual.", "A partly filled 5f shell has several states in r²SCAN, and a calculation can end in one that is up to 0.1 eV per atom above the lowest, with another gap and another ranking of the magnetic orders. In our tests against measurement, r²SCAN bound trivalent americium too weakly, by about 0.8 eV for each Am atom, and tetravalent by 0.4. So it can make americium divalent where it really isn't.", "The moments on americium are the spins alone, without the orbital moment. In trivalent americium, the usual kind, the orbital moment cancels the spin, so americium may really have no moment.", "With spin–orbit coupling a gap in r²SCAN is usually too narrow, so it needn't be nearer the real one than the gap without.", "r²SCAN can choose the wrong magnetic order, or give one to a crystal that really has none."], "structure": {"cell": {"a": 7.537, "c": 18.492}, "sites": [["Am", "9d", 0.5, 0, 0.5], ["Cm", "3a", 0, 0, 0], ["Zr", "3b", 0, 0, 0.5], ["Zr", "9e", 0.5, 0, 0], ["O", "6c", 0, 0, 0.1255], ["O", "18h", 0.1404, 0.8596, 0.4452], ["O", "18h", 0.1405, 0.8595, 0.6947]], "relaxed_in": "r²SCAN", "before_relaxation": {"source": "a guess, made by putting other elements into another crystal's structure, with its cell estimated from like compounds, by learned potentials and a fit to DFT's volumes", "space_group": "R-3m", "cell": {"a": 7.52, "c": 18.434}, "sites": [["Am", "9d", 0.5, 0, 0.5], ["Cm", "3a", 0, 0, 0], ["Zr", "3b", 0, 0, 0.5], ["Zr", "9e", 0.5, 0, 0], ["O", "6c", 0, 0, 0.1264], ["O", "18h", 0.1407, 0.8593, 0.4454], ["O", "18h", 0.1405, 0.8595, 0.6958]]}}, "values": {"formation_energy_eV_per_atom": -3.574, "energy_above_hull_meV_per_atom": 0, "cohesive_energy_eV_per_atom": 6.9, "band_gap_eV": 0.66, "gap_is_direct": false, "least_direct_gap_eV": 0.67, "density_g_per_cm3": 8.57, "volume_Å3_per_atom": 13.78, "magnetic_order": "ferrimagnetic", "kind_of_order_is_decided_in_this_method": true, "net_moment_μB_per_formula_unit": 11.0, "formation_energy_with_spin_orbit_eV_per_atom": -3.586, "band_gap_with_spin_orbit_eV": 0.51, "dimensions_of_bonding": 3, "is_polar": false, "nearest_neighbours_Å": {"Zr–O": 2.09, "Am–O": 2.31, "Cm–O": 2.32}, "neighbours": {"Am": "8 O (2 at 2.31, 4 at 2.57 and 2 at 2.59 Å)", "Cm": "8 O (2 at 2.32 and 6 at 2.57 Å)", "Zr1 and Zr2": "6 O at 2.09 to 2.10 Å [ZrO₆ octahedron, angles 81 to 99°]", "O1": "3 Am at 2.31 Å and 1 Cm at 2.32 Å", "O2": "2 Zr at 2.10 Å (128° apart) and 2 Am at 2.57 Å", "O3": "2 Zr at 2.09 Å (128° apart), 1 Cm at 2.57 Å and 1 Am at 2.59 Å"}, "shortest_distances_of_other_pairs_Å": {"Am–Am": 3.77, "Am–Zr": 3.77, "Cm–Zr": 3.77, "Zr–Zr": 3.77, "Am–Cm": 3.77}, "lowest_mixture_of_other_formulas": [{"formula": "Am2Zr2O7", "space_group": "Fd-3m", "share_of_atoms": 0.667, "formation_energy_eV_per_atom": -3.545, "structure_is_by_analogy": true}, {"formula": "AmCm3Zr4O14", "space_group": "R-3m", "share_of_atoms": 0.333, "formation_energy_eV_per_atom": -3.632, "structure_is_by_analogy": true}], "energy_above_that_mixture_meV_per_atom": 0}, "notes_on_the_results": {"notes": ["Through its 8 O, Am shares edges with 4 Am, 2 Cm and 6 Zr. Through its 8 O, Cm shares edges with 6 Am and 6 Zr. Through its 6 O, Zr1 shares edges with 6 Am, and corners with 6 Zr (Zr–O–Zr 128°). Through its 6 O, Zr2 shares edges with 4 Am and 2 Cm, and corners with 6 Zr (Zr–O–Zr 128°).", "The formation energy is relative to distorted double hcp Am (antiferromagnetic in r²SCAN, unlike the real metal), antiferromagnetic distorted double hcp Cm, ω-Zr (lower in r²SCAN than its usual form) and O₂ molecules.", "The relaxed crystal is itself among the listed phases, one built by analogy with a form of La₃NdZr₄O₁₄.", "Americium and curium have no stable isotopes, so this crystal is radioactive.", "The band gap is indirect, from the zone-boundary point k = (0, 0, 1.5) to the zone-boundary point k = (0.5, 0, 0.5). Both edges of the gap belong to the majority spin. The least direct gap within one spin lies at Γ. r²SCAN puts the filled 5f levels of americium too high and the empty ones too low, so the real gap may be much wider than r²SCAN's, as it was by 1.5 to 2 eV in our tests of three dioxides. Here k is in the reciprocal axes of the conventional cell.", "Spin–orbit coupling changes the gap by at most a third, and on average narrows the direct gaps by under a third of the least one, so the bands are taken not to be inverted by it."]}, "run_times": {"relaxation_and_ground_state": ["r²SCAN single point, 4 runs (22 atoms, spin-polarised): from 53 s (50 k-points, light settings) to 62 s (4×4×4 k-mesh, light settings) on 4 vCPUs (Intel Xeon), summing to 3.8 min.", "r²SCAN single point, 8 runs (spin-polarised): from 17 s (22 atoms, 50 k-points, light settings) to 35 s (22 atoms, 5×5×5 k-mesh) on 16 vCPUs, summing to 3.7 min.", "r²SCAN relaxation (22 atoms, 4×4×4 k-mesh, spin-polarised, 8 steps): 2.7 min on 16 vCPUs (Intel Xeon).", "r²SCAN single point with band energies, 3 runs (22 atoms, spin-polarised): from 13 s (50 k-points, bands at 16 k-points) to 59 s (5×5×5 k-mesh, bands at 62 k-points) on 16 vCPUs, summing to 2.1 min.", "r²SCAN+SOC single point with band energies, 2 runs (22 atoms, 50 k-points): 4.2 min (bands at 16 k-points) and 10 min (with a search for the band edges over many further k-points) on 16 vCPUs (Intel Xeon).", "Together these used 6.4 vCPU-hours."]}}